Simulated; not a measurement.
{"title": "P in place of C, by its depth in H-covered diamond(111)", "sort": "surface segregation", "process": "epitaxy on diamond from the vapour, or its doping, pretreatment or contamination", "equation": "P (deep) + C (shallow) → P (shallow) + C (deep)", "surface": "H-covered diamond(111): unreconstructed. Each dangling bond bears H.", "series": [{"series": "surface segregation, as the crystal changes (dopant: P; face: (111); cover: H)", "what_changes": "the crystal", "here": "diamond"}, {"series": "surface segregation, as the dopant changes (crystal: diamond; face: (111); cover: H)", "what_changes": "the dopant", "here": "P"}, {"series": "surface segregation, as the face changes (dopant: P; crystal: diamond; cover: H)", "what_changes": "the face", "here": "(111)"}], "method": {"slab": "The slab has 12 atomic layers, and was built at the bulk's r²SCAN+rVV10 lattice constants. Its lowest two layers are held, as is the underside's ending of H. The top's reconstruction and cover were chosen, and weren't tested against others. The dopant was relaxed from the lattice's sites. No other form, such as an interstitial, was searched for. For this record DFT relaxed all but the 48 held atoms of the slab's 224 (PC₁₉₁H₃₂), in a periodic cell of 10.06 by 10.06 Å at 120° (0.88 nm²) that is 25 Å high. Any DFT that went into making the slab beforehand, as for its lattice constants, was done in our DFT code, another plane-wave PAW code.", "dft": "Plane-wave PAW DFT in VASP 6.6.1, with a cutoff of 500 eV, a 2×2 mesh of k-points shifted from Γ by 0.5 and 0.5 of a step, Gaussian smearing of 0.02 eV and a dipole correction. Each gas is one molecule in a box, at the same cutoff. The PAW datasets are VASP's C_GW_new, H_GW and P_h, whose projectors are applied in real space on slabs. Structures were converged on r²SCAN+rVV10's own forces, to 0.03 eV/Å unless a doubt says otherwise, by our optimiser, in which a learned potential only chooses the next point. Each energy is then a single point from a fresh start, with its total moment held at a whole number. Where a closed shell on a slab had orbitals that polarise easily, or a narrow gap, a start with opposed moments was tried too, and a triplet if that won, if the gap was narrow or, in r²SCAN+rVV10, if one atom had filled and empty levels close together. A molecule with a small gap was tried at other total moments. Other methods began from r²SCAN+rVV10's moments, and on a slab kept an open shell's total. The lowest state is given, and that search can miss a lower one. The values in HSE06-D3(BJ), rev-vdW-DF2 and RPBE are such single points on r²SCAN+rVV10's structures, and not those methods' own minima or saddles. RPBE has no dispersion term, so can put a state that dispersion binds, as it does a large adsorbed molecule, far too high. Short launches in RPBE start each run, seed its spins, and print the charges of r²SCAN+rVV10's orbitals, which they then hold still. Their energies and forces, of which VASP can warn, aren't used.", "search": "Each slab was relaxed by DFT from the built lattice, with no search for rebuilt forms, so a lower form may exist."}, "known_errors": ["This sort of step missed our check against measurements. Against 6 measured segregation enthalpies on Si(001) and Ge(001), r²SCAN+rVV10 was off by 0.29 eV on average (53% of their mean size), and too low in 4. On the same structures the error was 0.30 eV (53%) in HSE06-D3(BJ), 0.26 eV (47%) in rev-vdW-DF2, 0.28 eV (51%) in RPBE. Of 9 differences over 0.3 eV between those cases, r²SCAN+rVV10 had the right sign in 8, and was off by 0.39 eV (72%) on average. The references are all one laboratory's, from growth that may not have reached equilibrium, and no compound was checked. These checks, and any counts of repeated searches, are from calculations in our DFT code, another code. On our DFT code's structures for 81 cases, VASP's barriers and energies differed from that code's by a mean 0.016 eV in r²SCAN+rVV10 (1.4% of their mean size), by 0.009 eV or less in HSE06-D3(BJ) and RPBE (under 1%), and by 0.031 eV in rev-vdW-DF2 (3%). In the 38 quickest of 64 cases that were repeated whole, r²SCAN+rVV10's values differed by a median 0.013 eV (1%). But three of those searches ended with another path or site, and had values up to fourfold, or 1.5 eV, apart.", "In our DFT code, a finer k-mesh moved barriers and reaction energies by under 0.01 eV on average (under 1%), and by 0.17 eV at most.", "Segregation energies can depend more on the k-mesh than that average, where the dopant gives a carrier. A dopant can also give its carrier to the surface's own states, and its energy then needn't have levelled off by the deep reference's layer. Those tests were in our DFT code.", "Energies are electronic ones, extrapolated to no smearing, with no zero-point, thermal or entropy terms and no spin–orbit coupling. They hold for this slab and coverage, and the slab's size wasn't varied for this case."], "doubts": ["Some of these results are doubtful; see the notes after them."], "values": [{"quantity": "segregation energy to the top atomic layer"}, {"quantity": "segregation energy to the second atomic layer"}, {"quantity": "segregation energy to the third atomic layer"}, {"quantity": "segregation energy to the fourth atomic layer"}, {"quantity": "segregation energy to the top atomic layer, with that site's H gone to the gas as ½ H₂"}], "notes": ["HSE06-D3(BJ) gave no energy for the state “P in the second atomic layer”, the state “P in the third atomic layer”, the state “P in the fourth atomic layer” and the state “P in the eighth atomic layer”. Its calculation crashed, or ran out of time or memory.", "HSE06-D3(BJ)'s exact exchange is on VASP's coarser grid (PRECFOCK = Fast). "], "states": {"about": "All of these are r²SCAN+rVV10's, unless a key names another method. An atom's number is its place in the cell, and a bonded neighbour is any atom within about 1.3 times the sum of the covalent radii, which at a saddle can be a mere contact. An atom's moment is that within its Voronoi cell. A slab's gap and edges are those of the whole thin slab at its k-points, surface states and underside included, so they aren't the material's own. Those points omit Γ, so they can overstate even the slab's gap, and serve only to compare states. Where a molecule has no bound empty level, its LUMO is a state of its box. The dipole is the whole cell's, and is positive where its positive end is on top. Bader's charges are from VASP's smooth valence density, in basins that critic2 found, and in tests lay up to 0.23 e from those of our DFT code (about 6% of Si's, and 10% of H's). ", "each": [{"state": "P in the top atomic layer", "formula": "PC₁₉₁H₃₂", "forms_relaxed_by_dft": 1, "bonded_neighbours_Å": {"P6": "H223 1.57, C18 1.79, C22 1.79, C23 1.82"}, "bader_charges_e": {"P6": 1.84}, "moments_muB": {"cell": 1.0, "P6": 0.34, "H223": 0.31, "C23": 0.15}, "gap_eV": {"r²SCAN+rVV10": 1.71, "HSE06-D3(BJ)": 2.33}, "band_edges_from_the_vacuum_eV": {"r²SCAN+rVV10": {"highest_filled": -3.04, "lowest_empty": -1.33}, "HSE06-D3(BJ)": {"highest_filled": -3.32, "lowest_empty": -0.98}}, "dipole_e_Å": -0.22, "positions_Å": "P6 2.52 2.91 18.30; C18 2.51 1.36 17.42; C22 1.18 3.68 17.42; C23 3.86 3.68 17.36; H223 1.68 2.42 19.54"}, {"state": "P in the second atomic layer", "formula": "PC₁₉₁H₃₂", "forms_relaxed_by_dft": 1, "bonded_neighbours_Å": {"P18": "C1 1.70, C6 1.70, C2 1.70, C34 1.78"}, "bader_charges_e": {"P18": 2.86}, "moments_muB": {"cell": 1.0}, "gap_eV": {"r²SCAN+rVV10": 0.0}, "dipole_e_Å": -0.41, "positions_Å": "C1 1.09 0.63 17.98; C2 3.94 0.63 17.98; C6 2.51 3.09 17.98; P18 2.51 1.45 17.54; C34 2.51 1.45 15.77"}, {"state": "P in the third atomic layer", "formula": "PC₁₉₁H₃₂", "forms_relaxed_by_dft": 1, "bonded_neighbours_Å": {"P34": "C50 1.70, C55 1.70, C54 1.70, C18 1.73"}, "bader_charges_e": {"P34": 2.9}, "moments_muB": {"cell": 1.0}, "gap_eV": {"r²SCAN+rVV10": 0.0}, "dipole_e_Å": -0.21, "positions_Å": "C18 2.51 1.45 17.62; P34 2.51 1.45 15.89; C50 2.51 -0.13 15.28; C54 1.14 2.24 15.28; C55 3.88 2.24 15.28"}, {"state": "P in the fourth atomic layer", "formula": "PC₁₉₁H₃₂", "forms_relaxed_by_dft": 1, "bonded_neighbours_Å": {"P54": "C38 1.69, C34 1.69, C33 1.69, C70 1.70"}, "bader_charges_e": {"P54": 2.96}, "moments_muB": {"cell": 1.0}, "gap_eV": {"r²SCAN+rVV10": 0.0}, "dipole_e_Å": -0.18, "positions_Å": "C33 -0.13 1.38 15.90; C34 2.63 1.38 15.90; C38 1.25 3.77 15.90; P54 1.25 2.18 15.33; C70 1.25 2.18 13.63"}, {"state": "P in the eighth atomic layer", "formula": "PC₁₉₁H₃₂", "forms_relaxed_by_dft": 1, "bonded_neighbours_Å": {"P114": "C98 1.69, C102 1.69, C97 1.69, C130 1.69"}, "bader_charges_e": {"P114": 2.98}, "moments_muB": {"cell": 1.0}, "gap_eV": {"r²SCAN+rVV10": 0.0}, "dipole_e_Å": 0.0, "positions_Å": "C97 1.13 0.66 11.78; C98 3.89 0.66 11.78; C102 2.51 3.05 11.78; P114 2.51 1.45 11.21; C130 2.51 1.45 9.52"}, {"state": "P in the top atomic layer, without that site's H", "formula": "PC₁₉₁H₃₁", "forms_relaxed_by_dft": 1, "bonded_neighbours_Å": {"P6": "C23 1.78, C18 1.78, C22 1.79"}, "bader_charges_e": {"P6": 1.61}, "gap_eV": {"r²SCAN+rVV10": 3.17, "HSE06-D3(BJ)": 3.46}, "band_edges_from_the_vacuum_eV": {"r²SCAN+rVV10": {"highest_filled": -3.98, "lowest_empty": -0.81}, "HSE06-D3(BJ)": {"highest_filled": -4.39, "lowest_empty": -0.92}}, "dipole_e_Å": -0.2, "positions_Å": "P6 2.51 2.90 18.28; C18 2.51 1.36 17.38; C22 1.18 3.67 17.38; C23 3.85 3.67 17.38"}, {"state": "H₂ in the gas", "formula": "H₂", "bonded_neighbours_Å": {"H1": "H2 0.74"}, "bader_charges_e": {"H1": 0.0}, "homo_lumo_gap_eV": {"r²SCAN+rVV10": 10.86, "HSE06-D3(BJ)": 11.46}}]}, "notes_on_the_results": {"doubts": ["In at least one state a carrier lies partly on the slab's held underside, so the energies may differ from a thick crystal's.", "In the state “P in the second atomic layer”, the state “P in the third atomic layer”, the state “P in the fourth atomic layer” and the state “P in the eighth atomic layer” the slab has no gap over its k-points, as where a carrier spreads through it, so its total moment is only the one that was imposed. "]}, "run_times": ["r²SCAN+rVV10 relaxation in VASP, with the learned potential PET-MAD choosing the steps, 6 runs (223 to 224 atoms): 1,174 to 11,119 s each on 32 vCPUs (AMD EPYC).", "r²SCAN+rVV10 single point in VASP, after a rough start in RPBE, 6 runs (223 to 224 atoms): 664 to 6,550 s each on 32 vCPUs (AMD EPYC).", "r²SCAN+rVV10 relaxation of a molecule in VASP, with the learned potential PET-MAD choosing the steps (2 atoms): 67 s on 8 vCPUs (AMD EPYC).", "r²SCAN+rVV10 single point of a molecule in VASP, after a rough start in RPBE (2 atoms): 107 s on 8 vCPUs (Intel Xeon).", "rev-vdW-DF2 single point in VASP, after a rough start in RPBE, 6 runs (223 to 224 atoms): 325 to 1,916 s each on 32 vCPUs (AMD EPYC, Intel Xeon).", "RPBE single point in VASP, after a rough start in RPBE, 6 runs (223 to 224 atoms): 304 to 1,562 s each on 32 vCPUs (AMD EPYC, Intel Xeon).", "HSE06-D3(BJ) single point in VASP, after a rough start in RPBE, 2 runs (223 to 224 atoms): 5,658 to 9,518 s each on 32 vCPUs (AMD EPYC).", "a single point in VASP, with no result as it passed its time limit, 8 runs: 54,004 s each on 32 vCPUs (AMD EPYC, Intel Xeon).", "rev-vdW-DF2 single point of a molecule in VASP, after a rough start in RPBE (2 atoms): 34 s on 8 vCPUs (AMD EPYC).", "RPBE single point of a molecule in VASP, after a rough start in RPBE (2 atoms): 19 s on 8 vCPUs (AMD EPYC).", "HSE06-D3(BJ) single point of a molecule in VASP, after a rough start in RPBE (2 atoms): 26 s on 8 vCPUs (AMD EPYC)."]}